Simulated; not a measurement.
{"formula": "Ba2Pt5Cu5", "space_group": "Pmmm", "property": "Bader charges", "method": {"name": "r²SCAN, with Bader's analysis of the density", "program": "our DFT code", "known_error": "In our tests on over 100 crystals, our DFT code's and VASP's mean charges of an element differed by 0.01 e in the median, and by about 0.3 e at most, in perchlorates, where our DFT code's match a calculation with all the electrons."}, "notes": ["Sites are numbered by element in the order of the structure's list, and are given only where an element's atoms differ by 0.05 e or more.", "A Bader charge is not an oxidation state: in a salt it's usually smaller, and in an alloy it also counts how the atoms share the space.", "Our own script averages the atoms' charges, and gives any maximum of the density on a bond between two like atoms of a non-metal or metalloid to those atoms.", "Electrons between the atoms, as in an electride, count as an atom's unless the density has a maximum there.", "The values leave out spin–orbit coupling."], "structure": {"cell": {"a": 4.085, "b": 5.563, "c": 9.355}, "sites": [["Ba", "1a", 0, 0, 0], ["Ba", "1g", 0, 0.5, 0.5], ["Pt", "1d", 0.5, 0, 0.5], ["Pt", "4v", 0.5, 0.2524, 0.2437], ["Cu", "1f", 0.5, 0.5, 0], ["Cu", "2q", 0, 0, 0.3315], ["Cu", "2r", 0, 0.5, 0.1598]], "relaxed_in": "r²SCAN", "starting_structure": "a calculated one from the Alexandria database"}, "values": {"mean_charges_e": {"Ba": 1.32, "Pt": -0.67, "Cu": 0.14}, "charges_of_unlike_sites_e": {"Pt1": -0.6, "Pt2": -0.69, "Cu1": 0.08, "Cu2": 0.21, "Cu3": 0.11}, "mean_basin_volumes_Å3": {"Ba": 22.4, "Pt": 20.9, "Cu": 12.6}}, "ground_state": {"method": "r²SCAN", "program": "our DFT code", "energy_above_hull_meV_per_atom": 0, "magnetic_order": "none"}, "run_times": {"this_property": ["Our DFT code, r²SCAN single point with Bader charges (12 atoms, 420 k-points): 22 s on 16 vCPUs (AMD EPYC)."]}}